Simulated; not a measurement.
{"step": "CH3CHCH2* → CH3CCH2* + H*", "face": "Mo(110)", "about": "Part of a network of reactions for the thermal atomic layer deposition of Mo on itself. The slab was cut from the crystal at rev-vdW-DF2's lattice (a = 3.149 Å), and is 6.7 Å thick, with its lowest 50% of atoms held. In rev-vdW-DF2's tests of this slab with Cl, CO and an adatom, a finer k-mesh than the energies' moved an energy of adsorption by up to 0.03 eV (1.5%), a wider cell (where the site was the same) by 0.02 eV (0.8%), and more held layers by 0.02 eV (0.9%), where the percentages are of those energies' mean size. ", "method": "Plane-wave PAW DFT in our DFT code. rev-vdW-DF2 made the structures and vibrations, from starts that learned potentials proposed, and r²SCAN+rVV10, optB88-vdW and RPBE are single points on those structures. optB88-vdW is close kin to rev-vdW-DF2, so their agreement shows little, and RPBE has no dispersion, so it binds large fragments too weakly. A star marks what is adsorbed. Each fragment is alone in its cell on a clean face, where a film that grows is crowded and rough. Energies are electronic, with no zero-point energy unless they say so. The slab is Mo64, with its lowest 32 atoms held, in a cell of 1.12 nm² by 25 Å, with a dipole correction. Its k-mesh is 2×2 shifted for structures and 3×3 for energies, which are extrapolated from a Gaussian smearing of 0.2 eV. Each energy had a search for lower electronic states. rev-vdW-DF2's also tested for a magnet, and the other methods have spin only where it found one. Wavenumbers are with the slab held still, so by the reduced mass the stretch of a bond to one of its atoms is too low, by up to about half where that atom is much the lighter. Reactants and products are each at their lowest found, and apart, from runs that aren't among those timed here. Free molecules and solids were relaxed in rev-vdW-DF2 too, in cells and meshes of their own, and each method has one cutoff for them and the slab. Atoms count as bonded within 1.22 times the sum of their covalent radii plus 0.1 Å, and hollows of different stacking aren't told apart.", "search": "The learned potential PET-MAD began 18 scans and 40 guesses with the bonds half made, and refined the lowest, which it also tried at 24 other places. Another learned potential climbed from 32 copies of the lowest tops. DFT tried 3 of the lowest paths, and a lower one may exist. Moves between sites and conformers are taken to be faster than the step. One calculator jumped between all these structures, which is the likely cause of any warning on its trajectory's energy.", "known_errors": ["Against 15 barriers of small molecules on Ru, Rh, Ir and NiAl, derived from measurements (three are those of functionals that match molecular beams, one of them RPBE), the mean absolute error was 0.41 eV (46% of the mean size) in rev-vdW-DF2, 0.50 (55%) in r²SCAN+rVV10, 0.35 (39%) in optB88-vdW and 0.16 (18%) in RPBE. On average rev-vdW-DF2 put the 7 from the gas 0.56 eV (77%) too low, the 5 splittings on the surface 0.29 eV (31%) too low and the 3 recombinations 0.28 eV (22%) too high. In rev-vdW-DF2, 29 differences between them of over 0.2 eV (0.87 on average) were 58% off, and 86% had the right sign. So rev-vdW-DF2 missed our pass mark (0.2 eV and 25%, with differences under 50% off and 85% right in sign). RPBE met it. Trends between faces are barely tested. No measured case had a halogen, a precursor or a large ligand, or was on Mo or a silicide.", "A random 162 steps were searched again on PET-MAD alone, about three times as hard and from another seed. In rev-vdW-DF2 its top was over 0.1 eV lower (about 14% of a typical barrier) in 24, and that much higher in 11. Only 10 of the lower ones were converged saddles that lead to the products, and those were at most 0.5 eV lower.", "As a test of the program alone, VASP made r²SCAN+rVV10 single points on the same structures for 1099 steps of smaller fragments without spin. Its barriers differed from our DFT code's by a mean 0.004 eV (0.6% of their mean size), and by at most 0.03."], "outcome": "The top is a saddle that was converged on DFT's forces, with a negative curvature along its mode. DFT relaxations from its two sides gave the structures before and after it. Those could stop at 0.05 eV/Å, so either may be a shelf and no true minimum.", "top_above_the_reactants_eV": {"rev-vdW-DF2": 0.41, "r²SCAN+rVV10": 0.42, "optB88-vdW": 0.47, "RPBE": 0.53, "range": "0.12 eV, 26% of their mean size (0.06 eV without RPBE)"}, "top_above_the_free_molecule_eV": {"rev-vdW-DF2": -1.32, "r²SCAN+rVV10": -1.55, "optB88-vdW": -1.16, "RPBE": -0.19, "range": "1.36 eV, 129% of their mean size (0.39 eV without RPBE)", "signs": "agree"}, "reaction_energy_eV": {"rev-vdW-DF2": -0.52, "r²SCAN+rVV10": -0.58, "optB88-vdW": -0.46, "RPBE": -0.4, "range": "0.18 eV, 37% of their mean size (0.12 eV without RPBE)", "signs": "agree"}, "rates": {"about": "By transition-state theory, at kT/h over the highest in free energy of the top and the two sides, with no tunnelling, diffusion or count of equivalent paths. Where two fragments meet, a constant is per site, and is to be multiplied by both coverages. The adsorbate's atoms vibrate harmonically on a rigid slab, with imaginary modes and those under 50 cm⁻¹ raised to that, which understates the entropy of what is loosely bound.", "°C": [200, 300, 400], "forward": {"rev-vdW-DF2_zero_point_change_to_the_top_eV": -0.16, "rev-vdW-DF2_prefactor_over_the_top_at_300_°C_per_s": "7.9e+12", "log10_rate_constant_per_s": {"rev-vdW-DF2": [10.1, 10.7, 11.1], "r²SCAN+rVV10": [10.0, 10.6, 11.0], "optB88-vdW": [9.5, 10.2, 10.7], "RPBE": [8.8, 9.6, 10.2], "range": [1.3, 1.1, 0.9], "range_without_RPBE": [0.6, 0.5, 0.4]}}, "backward": {"rev-vdW-DF2_zero_point_change_to_the_top_eV": -0.02, "rev-vdW-DF2_prefactor_over_the_top_at_300_°C_per_s": "9.7e+12", "log10_rate_constant_per_s": {"rev-vdW-DF2": [3.2, 5.0, 6.2], "r²SCAN+rVV10": [2.4, 4.3, 5.6], "optB88-vdW": [3.2, 4.9, 6.2], "RPBE": [3.2, 5.0, 6.2], "range": [0.8, 0.7, 0.6], "range_without_RPBE": [0.8, 0.7, 0.6]}}, "from_the_gas": {"about": "Of an ideal gas that is trapped at every collision, and then either leaves or takes this step, on 15 sites a nm².", "collisions_per_site_and_s_at_10_Pa": [12000.0, 11000.0, 10000.0], "log10_chance_per_collision": {"rev-vdW-DF2": [0.0, 0.0, 0.0], "r²SCAN+rVV10": [0.0, 0.0, 0.0], "optB88-vdW": [0.0, 0.0, 0.0], "RPBE": [-1.1, -1.7, -2.1], "range": [1.1, 1.7, 2.1], "range_without_RPBE": [0.0, 0.0, 0.0]}}}, "in_rev-vdW-DF2": {"apart": {"CH3CHCH2*": "C to 3 Mo; H to 1 Mo (×2); C to 2 Mo", "CH3CCH2*": "C to 2 Mo; H to 1 Mo; C to 3 Mo; C to 1 Mo", "H*": "H to 3 Mo"}, "along_the_path": {"before": {"eV_against_the_top_on_the_structures_mesh": -0.37, "parting_C4–H5_Å": 1.16, "bonded": "C to 2 Mo; H to 1 Mo (×2); C to 3 Mo; C to 1 Mo"}, "top": {"eV_against_the_top_on_the_structures_mesh": 0.0, "parting_C4–H5_Å": 1.65, "bonded": "C to 2 Mo; H to 1 Mo (×2); C to 3 Mo; C to 1 Mo"}, "after": {"eV_against_the_top_on_the_structures_mesh": -0.97, "parting_C4–H5_Å": 3.36, "bonded": "C to 2 Mo; H to 1 Mo; C to 3 Mo; H to 3 Mo; C to 1 Mo"}}, "at_the_top": {"bonds_to_the_slab_Å": {"C1–Mo(s)": [2.21, 2.42], "H3–Mo(s)": [2.07], "C4–Mo(s)": [2.23, 2.31, 2.38], "H5–Mo(s)": [1.77], "C6–Mo(s)": [2.66]}, "own_bonds_Å": {"C1–H2": 1.1, "C1–H3": 1.15, "C1–C4": 1.48, "C4–C6": 1.52, "C6–H7": 1.1, "C6–H8": 1.13, "C6–H9": 1.1}, "bader_charge_e": -0.99, "bader_charges_e": {"C1": -0.36, "H2": 0.04, "H3": -0.03, "C4": -0.48, "H5": -0.18, "C6": -0.01, "H7": 0.04, "H8": -0.04, "H9": 0.03}, "work_function_eV": {"clean": 4.84, "with_it": 4.32}, "d_band_centre_of_the_bonded_atoms_when_clean_eV": -0.21, "largest_move_of_a_slab_atom_Å": 0.11, "wavenumbers_cm-1": "838i 135 148 198 241 275 383 408 475 536 596 857 914 975 1002 1081 1126 1335 1365 1379 1454 1701 2452 2575 2934 2945 3003", "structure_Å": "C1 0.00 0.00 1.87; H2 0.38 0.60 2.71; H3 -1.13 -0.06 2.04; C4 0.63 -1.32 1.65; H5 -0.64 -2.37 1.82; C6 1.59 -1.88 2.67; H7 1.09 -2.59 3.35; H8 2.45 -2.48 2.24; H9 2.07 -1.07 3.25; Mo(s) -1.57 0.45 0.08; Mo(s) 1.18 0.35 0.04; Mo(s) -0.62 -2.25 0.05; Mo(s) 2.10 -2.18 0.08"}}, "notes": ["No barrier was sought between the gas and its adsorbed state."], "run_times": ["a search for a fragment's poses with the learned potential PET-MAD (73 atoms): 109 s on 16 vCPUs (AMD EPYC).", "a search for a step's saddles with the learned potential PET-MAD (73 atoms): 352 s on 16 vCPUs (AMD EPYC).", "rev-vdW-DF2 search for a saddle and its ends in our DFT code, with the learned potential PET-MAD choosing the steps (73 atoms): 772 s on 16 vCPUs (AMD EPYC).", "rev-vdW-DF2 relaxation of a slab in our DFT code (64 atoms): 29 s on 16 vCPUs (AMD EPYC).", "rev-vdW-DF2 single point on a slab in our DFT code, with a search for lower electronic states, 3 runs (64 to 73 atoms): 20 to 356 s each on 16 vCPUs (AMD EPYC).", "r²SCAN+rVV10 single point on a slab in our DFT code, with a search for lower electronic states, 2 runs (64 to 73 atoms): 166 to 187 s each on 16 vCPUs (AMD EPYC).", "optB88-vdW single point on a slab in our DFT code, with a search for lower electronic states, 2 runs (64 to 73 atoms): 41 to 73 s each on 16 vCPUs (AMD EPYC).", "RPBE single point on a slab in our DFT code, with a search for lower electronic states, 2 runs (64 to 73 atoms): 45 to 57 s each on 16 vCPUs (AMD EPYC).", "searches for saddles and their ends with a learned potential, and not DFT (73 atoms): 19 s on one shared H100.", "rev-vdW-DF2 force constants of an adsorbate by finite differences in our DFT code, 2 runs (73 atoms): 500 to 673 s each on 16 vCPUs (AMD EPYC)."]}